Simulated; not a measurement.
{"property": "segregation of a dopant, solute or vacancy to a planar fault", "host": "Al", "host_structure": "fcc", "fault": "coherent twin boundary on (1 1 1)", "guest": "Zr on a site of Al", "series": ["Guests on sites of Al at the coherent twin boundary on (1 1 1) in fcc Al"], "definition": "A segregation energy is that of the cell with the guest at a site, less that with it at the reference, 9.2 Å from the fault's middle. A negative one means that the fault binds the guest.", "method": "r²SCAN in VASP 6.6.1, with plane waves and PAW, in a fixed periodic cell of 192 sites, in which the faults lie 18 Å apart and the guest 9.8 Å from its images. The learned potential PET-MAD, which knows no charge, relaxed 15 starts, with the guest or its neighbours pushed off each site. r²SCAN relaxed every atom, from each ideal site, with no shake to break a start's symmetry. It took the PAW files Al and Zr_sv, and our own optimiser moved the atoms. Any Bader charges are critic2's, on VASP's grid, and any moments are within the PAW spheres. The plane waves had a cutoff of 350 eV, with Gaussian smearing of 0.2 eV, and energies are taken to zero width. It was relaxed on 4×4×1 k-points, and its energy is on 10×10×2. Each final structure was run with and without spin, on the coarser mesh, and the lower state kept. PBEsol and RPBE repeated the main sites as single points on r²SCAN's structures, at 350 and 350 eV. The structures were scaled by 1.007 for PBEsol and 1.018 for RPBE, which brings the pure host to that functional's own volume. There is no spin–orbit coupling, and no vibration or temperature. Neighbours are listed out to 3.44 Å, or to 1.22 times the nearest one's distance if that is more. The clean fault's and the perfect crystal's values are from smaller cells, with their own meshes and cutoffs.", "known_errors": "No segregation energy has been checked directly. The changes that they imply in an intrinsic fault's energy missed their check against four measured alloys of Cu and Ag, with 5 to 10% of solute: all fell, as measured, but the median error was 75% (8 mJ/m²), and the three of Cu fell too far. Wider or longer cells, or denser k-meshes, moved the energies of ten substitutional solutes in nonmagnetic elemental metals by 0.005 eV (5%) on average, and at most by 0.02. Larger cells weren't tried in compounds. A search with three times the starts and no symmetry changed one of 13 cases drawn at random, none of them an interstitial, by over 0.01 eV. That was Ni in TiN, by 0.06, which can leave its site in several directions. A metal's expansion is an estimate, corrected by the finer mesh's stress and a guessed stiffness, and can differ by 0.05 Å from its relaxed structure's. Any checks and tests that are quoted were made in another program, our DFT code, on like cells. On six nonmagnetic solutes in metals, the two programs' segregation energies differed on average by 0.005 eV (6%) in r²SCAN, and 0.006 (9%) in PBEsol and RPBE.", "doubts": ["Some of these results are doubtful; see the notes after them."], "segregation_energy_on_the_site_nearest_the_fault's_middle_eV": {"r2SCAN": -0.057, "PBEsol": -0.056, "RPBE": -0.058}, "agreement": "The methods agree on the sign. They span 0.002, or 4% of their mean size.", "sites": [{"height_ang": 0.0, "segregation_energy_eV": {"r2SCAN": -0.057, "PBEsol": -0.056, "RPBE": -0.058}, "r2SCAN": {"without_the_guest": {"stacking": "hexagonal", "neighbours_ang": "6 Al at 2.821, 6 Al at 2.838"}, "neighbours_ang": "6 Al at 2.865, 6 Al at 2.878", "move_off_the_site_ang": 0.0, "bader_charge_e": 0.8, "segregation_on_the_coarser_mesh_eV": -0.105}}, {"height_ang": -2.32, "segregation_energy_eV": {"r2SCAN": -0.029, "PBEsol": 0.022, "RPBE": 0.025}, "r2SCAN": {"without_the_guest": {"stacking": "cubic", "neighbours_ang": "9 Al at 2.820, 3 Al at 2.838"}, "neighbours_ang": "3 Al at 2.845, 6 Al at 2.870, 3 Al at 2.914", "move_off_the_site_ang": 0.1, "bader_charge_e": 0.8, "segregation_on_the_coarser_mesh_eV": -0.106}}, {"height_ang": -4.62, "segregation_energy_eV": {"r2SCAN": 0.081}, "r2SCAN": {"without_the_guest": {"stacking": "cubic", "neighbours_ang": "9 Al at 2.820, 3 Al at 2.824"}, "neighbours_ang": "9 Al at 2.863, 3 Al at 2.875", "move_off_the_site_ang": 0.01, "bader_charge_e": 0.8, "segregation_on_the_coarser_mesh_eV": 0.005}}, {"height_ang": -6.93, "segregation_energy_eV": {"r2SCAN": 0.072}, "r2SCAN": {"without_the_guest": {"stacking": "cubic", "neighbours_ang": "12 Al at 2.822"}, "neighbours_ang": "6 Al at 2.864, 6 Al at 2.872", "move_off_the_site_ang": 0.0, "bader_charge_e": 0.8, "segregation_on_the_coarser_mesh_eV": 0.019}}, {"height_ang": -9.24, "role": "the reference", "stands_at_eV": 0.0, "r2SCAN": {"without_the_guest": {"stacking": "cubic", "neighbours_ang": "12 Al at 2.821"}, "neighbours_ang": "6 Al at 2.863, 6 Al at 2.870", "move_off_the_site_ang": 0.0, "bader_charge_e": 0.8}}], "change_in_the_fault's_energy_for_each_percent_of_those_sites_mJ_per_m2": {"about": "It's an estimate for dilute guests spread at random, with no segregation. One part sums the energies on the 5 atomic planes of Al nearest the fault, and is uncertain by about 8.4, from the reference alone. The other is from the clean fault's energies in our DFT code under biaxial strains of ±2%, as each per cent changes the lattice by +0.198%, taken as alike along all axes.", "r2SCAN": 1.2, "its_parts": {"from_the_sites": 1.1, "from_the_lattice": 0.1}}, "relaxation_volume_at_the_reference_from_the_cell's_pressure_r2SCAN_ang3": 9.4, "clean_fault_r2SCAN": {"energy_mJ_per_m2": 64.7, "expansion_along_the_normal_ang": 0.02, "volume_for_each_site_ang3": 15.91}, "perfect_crystal_r2SCAN": {"space_group": "Fm-3m (225)", "unstrained_cell_to_which_the_indices_refer": {"a_ang": 3.989, "b_ang": 3.989, "c_ang": 3.989, "alpha": 90.0, "beta": 90.0, "gamma": 90.0}, "bulk_modulus_at_fixed_shape_and_sites_GPa": 93}, "structures_r2SCAN": {"about": "The atoms are those nearest the guest, in Å from it, with z along the fault's normal.", "cell_ang": [[8.462, -4.885, 0.0], [0.0, 9.771, 0.0], [0.0, 0.0, 36.941]], "at_a_height_of_0.0_ang": ["Zr 0.000 0.000 0.000", "Al 1.433 2.481 0.000", "Al 2.865 0.001 0.000", "Al -1.432 -2.482 0.000", "Al 1.432 -2.482 0.000", "Al -2.865 0.001 0.000", "Al -1.433 2.481 0.000", "Al -1.426 0.823 -2.361", "Al -1.426 0.823 2.361", "Al 0.000 -1.646 -2.361", "Al 0.000 -1.646 2.361", "Al 1.426 0.823 -2.361", "Al 1.426 0.823 2.361", "Al -2.838 -1.639 -2.342", "Al -2.838 -1.639 2.342", "Al 2.838 -1.639 -2.342", "Al 2.838 -1.639 2.342", "Al 0.000 3.277 -2.342", "Al 0.000 3.277 2.342", "Al -4.223 -2.438 0.000", "Al 0.000 4.876 0.000", "Al 4.223 -2.438 0.000", "Al 4.228 0.805 -2.346", "Al 4.228 0.805 2.346", "Al -2.812 3.259 -2.346", "Al -2.812 3.259 2.346", "Al -1.417 -4.064 -2.346", "Al -1.417 -4.064 2.346", "Al 1.417 -4.064 -2.346", "Al 1.417 -4.064 2.346"], "at_the_reference": ["Zr 0.000 0.000 0.000", "Al 1.432 2.480 0.000", "Al 2.863 0.000 0.000", "Al -1.432 -2.480 0.000", "Al 1.432 -2.480 0.000", "Al -2.863 0.000 0.000", "Al -1.432 2.480 0.000", "Al 1.428 0.824 -2.349", "Al -1.428 -0.824 2.349", "Al 1.428 -0.824 2.349", "Al 0.000 -1.649 -2.349", "Al 0.000 1.649 2.349", "Al -1.428 0.824 -2.349", "Al 2.837 1.638 2.327", "Al -2.837 -1.638 -2.327", "Al 0.000 -3.276 2.327", "Al 2.837 -1.638 -2.327", "Al -2.837 1.638 2.327", "Al 0.000 3.276 -2.327", "Al 0.000 -4.885 0.000", "Al -4.231 2.443 0.000", "Al -4.227 -0.805 2.332", "Al 2.811 3.258 -2.332", "Al -2.811 -3.258 2.332", "Al 4.227 0.805 -2.332", "Al -1.416 -4.063 -2.332", "Al 2.811 -3.258 2.332", "Al 1.416 -4.063 -2.332", "Al 4.227 -0.805 2.332", "Al -4.227 0.805 -2.332"]}, "notes_on_the_results": {"doubts": ["The two farthest sites differ by 0.072 eV, or 89% of the largest energy near the fault, so the reference is that uncertain."]}, "run_times": ["r²SCAN relaxation of the perfect crystal, in VASP (1 atoms): 258 s on 16 vCPUs (AMD EPYC).", "r²SCAN relaxation of a fault, with single points of it and of the perfect crystal, in VASP (16 atoms): 1,008 s on 32 vCPUs (AMD EPYC).", "a search of a guest's sites and forms on the learned potential PET-MAD (192 atoms): 62 s on 16 vCPUs (Intel Xeon).", "r²SCAN runs of the wide cell without a guest, in VASP, 2 runs (192 atoms): 2,363 to 6,340 s each on 32 vCPUs (AMD EPYC).", "r²SCAN relaxation and single point of a guest at one site, in VASP, 5 runs (192 atoms): 3,406 to 7,835 s each on 32 vCPUs (AMD EPYC, Intel Xeon).", "PBEsol search for the perfect crystal's volume, in VASP (1 atoms): 50 s on 16 vCPUs (AMD EPYC).", "PBEsol single points on r²SCAN's structures, in VASP, 3 runs (192 atoms): 1,531 to 3,331 s each on 32 vCPUs (AMD EPYC).", "RPBE search for the perfect crystal's volume, in VASP (1 atoms): 55 s on 16 vCPUs (AMD EPYC).", "RPBE single points on r²SCAN's structures, in VASP, 3 runs (192 atoms): 2,208 to 3,347 s each on 32 vCPUs (AMD EPYC, Intel Xeon)."]}